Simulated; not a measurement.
{"formula": "Hf5CoRu4", "space_group": "P4/mmm", "property": "relaxed structure and formation energy", "method": {"name": "r²SCAN", "program": "dft", "known_error": "On magnetic metals in our tests, it missed measured formation enthalpies by 0.08 eV per atom and volumes by 2% on average. Its competing phases and elements may have used any of our builds. Put on one zero, their energies agreed within 0.13 meV per atom in nine of ten, but about one magnetic run in fifty ended in another state."}, "notes": ["A learned potential took the relaxation's first steps, and DFT finished it. No distortion of lower symmetry was looked for, except any that an order of spins or orbitals brings, so the crystal may be unstable against one.", "The values with spin–orbit coupling rest on a further run, with no atom moved and the spins started along c. All the others leave it out.", "The hull is built from a list of measured and predicted phases of these elements, in the same method. Most of those were relaxed by a learned potential and then loosely by DFT, which in a few left the potential's cell as it was.", "In our tests the cohesive energies of 22 transition metals missed by 0.4 eV per atom on average, and a compound carries its elements' errors in proportion.", "The states at the Fermi level are averaged over about 0.1 eV.", "A label such as Hf1 counts that element's sites, in the structure's order.", "The formation energy is relative to hcp Hf, ferromagnetic fcc Co (lower in r²SCAN than its usual form) and hcp Ru.", "Our list of phases has no other structure of this formula, so none was compared.", "r²SCAN puts the magnetic metals Cr, Fe and Co too low in energy beside many of their compounds, so one that has been made can seem unstable, most of all where that element is among its competing phases. In our tests, the formation energies of CoSb, Co₂P, Zr₂Co, HfCo₂, FeGe, FeSi and Cr₃Si lay about 0.1 to 0.2 eV per atom above measured ones, but those of Pt's alloys with Cr or Fe (CrPt₃, FePt, FePt₃ and Fe₃Pt) lay about as far below.", "r²SCAN can give a metal moments that are too large, or that the real one lacks, and can choose the wrong order."], "structure": {"cell": {"a": 3.213, "c": 16.167}, "sites": [["Hf", "1a", 0, 0, 0], ["Hf", "2g", 0, 0, 0.2011], ["Hf", "2g", 0, 0, 0.4023], ["Co", "1d", 0.5, 0.5, 0.5], ["Ru", "2h", 0.5, 0.5, 0.1003], ["Ru", "2h", 0.5, 0.5, 0.3008]], "relaxed_in": "r²SCAN", "before_relaxation": {"source": "a calculated one from the Alexandria database", "space_group": "P4/mmm", "cell": {"a": 3.231, "c": 16.079}, "sites": [["Hf", "1a", 0, 0, 0], ["Hf", "2g", 0, 0, 0.2025], ["Hf", "2g", 0, 0, 0.4046], ["Co", "1d", 0.5, 0.5, 0.5], ["Ru", "2h", 0.5, 0.5, 0.1013], ["Ru", "2h", 0.5, 0.5, 0.3037]]}}, "values": {"formation_energy_eV_per_atom": -0.761, "energy_above_hull_meV_per_atom": 12, "cohesive_energy_eV_per_atom": 6.93, "band_gap_eV": 0.0, "states_at_fermi_level_per_eV_per_atom": 0.31, "unenhanced_sommerfeld_coefficient_mJ_per_K2_per_mol_of_atoms": 0.74, "density_g_per_cm3": 13.49, "volume_Å3_per_atom": 16.69, "magnetic_order": "ferromagnetic", "kind_of_order_is_decided_in_this_method": true, "net_moment_μB_per_formula_unit": 1.25, "formation_energy_with_spin_orbit_eV_per_atom": -0.771, "band_gap_with_spin_orbit_eV": 0.0, "states_at_fermi_level_with_spin_orbit_per_eV_per_atom": 0.32, "dimensions_of_bonding": 3, "is_polar": false, "nearest_neighbours_Å": {"Hf–Co": 2.77, "Hf–Ru": 2.79}, "neighbours": {"Hf1": "8 Ru at 2.79 Å and 6 Hf (4 at 3.21 and 2 at 3.25 Å)", "Hf2": "8 Ru (4 at 2.79 and 4 at 2.80 Å) and 6 Hf (4 at 3.21 and 2 at 3.25 Å)", "Hf3": "4 Co at 2.77 Å, 4 Ru at 2.80 Å and 6 Hf (1 at 3.16, 4 at 3.21 and 1 at 3.25 Å)", "Co": "8 Hf at 2.77 Å, 4 Co at 3.21 Å and 2 Ru at 3.22 Å", "Ru1": "8 Hf (4 at 2.79 and 4 at 2.80 Å) and 6 Ru (4 at 3.21 and 2 at 3.24 Å)", "Ru2": "8 Hf (4 at 2.79 and 4 at 2.80 Å), 5 Ru (4 at 3.21 and 1 at 3.24 Å) and 1 Co at 3.22 Å"}, "lowest_mixture_of_other_formulas": [{"formula": "HfRu", "space_group": "Pm-3m", "share_of_atoms": 0.8, "formation_energy_eV_per_atom": -0.864, "structure_is_from": "the Materials Project"}, {"formula": "HfCo", "space_group": "Pm-3m", "share_of_atoms": 0.2, "formation_energy_eV_per_atom": -0.412, "structure_is_from": "the Materials Project"}], "energy_above_that_mixture_meV_per_atom": 12}, "notes_on_the_results": {"notes": ["The relaxed crystal is itself among the listed phases, one from Alexandria."]}, "run_times": {"relaxation_and_ground_state": ["The learned potential PET-OMat, first guess at the structure, which DFT may not use (10 atoms): 11 s on 4 vCPUs (AMD EPYC).", "r²SCAN single point, 4 runs (10 atoms): from 9 s (256 k-points, light settings) to 36 s (512 k-points, spin-polarised) on 4 vCPUs (AMD EPYC), summing to 70 s.", "r²SCAN single point, 9 runs (spin-polarised): from 15 s (20 atoms, 128 k-points, light settings) to 4.1 min (40 atoms, 128 k-points) on 16 vCPUs, summing to 9.7 min.", "r²SCAN relaxation, 2 runs (spin-polarised, 5 steps): 22 s (10 atoms, 256 k-points) and 5.0 min (40 atoms, 72 k-points) on 16 vCPUs (Intel Xeon).", "r²SCAN single point with band energies (10 atoms, 512 k-points, bands at 145 k-points, spin-polarised): 35 s on 16 vCPUs (Intel Xeon).", "r²SCAN single point with density of states (10 atoms, 162 k-points, 1,296-point k-mesh for the density of states, spin-polarised): 30 s on 16 vCPUs (Intel Xeon).", "r²SCAN+SOC single point with density of states (10 atoms, 162 k-points, 1,296-point k-mesh for the density of states): 2.1 min on 16 vCPUs (Intel Xeon).", "Together these used 4.9 vCPU-hours."]}}